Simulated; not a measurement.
{"formula": "Cs2TlBaBr5", "space_group": "Cmc2_1", "property": "Bader charges", "method": {"name": "r²SCAN+rVV10, with Bader's analysis of the density", "program": "our DFT code", "known_error": "In our tests on over 100 crystals, our DFT code's and VASP's mean charges of an element differed by 0.01 e in the median, and by about 0.3 e at most, in perchlorates, where our DFT code's match a calculation with all the electrons."}, "notes": ["Sites are numbered by element in the order of the structure's list, and are given only where an element's atoms differ by 0.05 e or more.", "A Bader charge is not an oxidation state: in a salt it's usually smaller, and in an alloy it also counts how the atoms share the space.", "Our own script averages the atoms' charges, and gives any maximum of the density on a bond between two like atoms of a non-metal or metalloid to those atoms.", "The values leave out spin–orbit coupling.", "The remaining notes are on the crystal's structure and ground state.", "Without spin–orbit coupling, the gap in r²SCAN+rVV10 of a halide of Tl or Pb is typically about 10% too narrow.", "With spin–orbit coupling a gap in r²SCAN+rVV10 is usually too narrow, so it needn't be nearer the real one than the gap without."], "caution": "The crystal's structure or ground state is in some doubt; see the notes after the results.", "structure": {"cell": {"a": 4.916, "b": 20.855, "c": 14.607}, "sites": [["Cs", "4a", 0, 0.1019, 0], ["Cs", "4a", 0, 0.132, 0.3846], ["Tl", "4a", 0, 0.4779, 0.2226], ["Ba", "4a", 0, 0.2135, 0.6764], ["Br", "4a", 0, 0.0703, 0.6138], ["Br", "4a", 0, 0.2749, 0.0312], ["Br", "4a", 0, 0.3161, 0.3164], ["Br", "4a", 0, 0.3652, 0.6901], ["Br", "4a", 0, 0.4906, 0.9298]], "relaxed_in": "r²SCAN+rVV10", "starting_structure": "a calculated one from the Alexandria database"}, "values": {"mean_charges_e": {"Cs": 0.85, "Tl": 0.64, "Ba": 1.55, "Br": -0.78}, "charges_of_unlike_sites_e": {"Br1": -0.71, "Br2": -0.81, "Br3": -0.8, "Br4": -0.8, "Br5": -0.77}, "mean_basin_volumes_Å3": {"Cs": 40.4, "Tl": 34.9, "Ba": 28.8, "Br": 44.6}}, "ground_state": {"method": "r²SCAN+rVV10", "program": "our DFT code", "energy_above_hull_meV_per_atom": 77, "magnetic_order": "none"}, "notes_on_the_results": {"notes": ["The remaining notes are on the crystal's structure and ground state.", "The crystal's relaxation moved far from the starting structure."]}, "run_times": {"this_property": ["Our DFT code, r²SCAN+rVV10 single point with Bader charges (18 atoms, 81 k-points): 37 s on 16 vCPUs (Intel Xeon)."]}}